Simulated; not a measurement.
{"formula": "TmPO4", "space_group": "I4_1/amd", "property": "the electronic and static permittivities, Born charges and optical vibrations at Γ", "method": {"name": "the dielectric response, starting from the crystal as relaxed in revPBE+D3", "program": "our DFT code", "run_in": "revPBE+D3", "as_run": ["Our DFT code calculated the response to a field and the vibrations at Γ by perturbation theory in revPBE+D3, for the relaxed crystal."], "by_quantity": ["birefringence: revPBE+D3, of the electrons alone, at long wavelengths; in size", "refractive index: revPBE+D3, of the electrons alone, at long wavelengths"], "in_general": "Perturbation theory gives the electronic permittivity and, except in most magnets, the Born charges. Where it can't take the ground state's functional, another stands in. Harmonic vibrations give the ions' part. Against measurements, r²SCAN's electronic permittivity was typically 5% off (HSE06's 2%), at worst 31% high or 66% low, and the top frequency 3%. Across 120 crystals, r²SCAN's static permittivity was typically 4% off below 20, and 21% above. Our DFT code gives the electrons' response and force constants. A repeat uses VASP. Our own scripts take slopes where runs give only forces or Berry phases, impose symmetry and sum rules, find the modes, and apply Gonze and Lee's formulas.", "caveats": ["Our PAW files hold the 4f electrons of Tm in the core, as those of a trivalent ion, so its 4f moments and levels are left out unless a method treats that shell by name."]}, "notes": ["Our DFT code calculated the response to a field and the vibrations at Γ by perturbation theory in revPBE+D3, for the relaxed crystal."], "values": {"electronic_permittivity": 3.27, "static_permittivity": 9.1, "refractive_index": 1.808, "birefringence": 0.103, "lowest_optical_vibration_at_Γ_in_cm⁻¹": 104, "highest_vibration_at_Γ_without_the_longitudinal_shift_in_cm⁻¹": 1038, "highest_vibration_at_Γ_with_the_longitudinal_shift_in_cm⁻¹": 1161}, "structure": {"origin_choice": 2, "cell": {"a": 6.825, "c": 5.988}, "sites": [["Tm", "4a", 0, 0.75, 0.125], ["P", "4b", 0, 0.25, 0.375], ["O", "16h", 0, 0.0727, 0.2126]], "relaxed_in": "revPBE+D3", "starting_structure": "a measured one from the Crystallography Open Database"}, "notes_on_the_results": {"notes": ["Electronic permittivity ε∞, with the ions held: 3.14 in the plane of a and b and 3.52 along c, with a mean of 3.27. Well below the gap and above the vibrations, the mean gives a refractive index of 1.808, and the birefringence is 0.103, with the higher index for a field along c.", "Born charges in e, as means over directions: Tm +3.95, P +3.69 (principal values +3.36, +3.36 and +4.36), O −1.91 (principal values −2.94, −1.77 and −1.02).", "Static permittivity, with the ions free and the cell held: 8.62 in the plane of a and b and 10.2 along c, with a mean of 9.13. Of the 5.86 that the ions add to the mean, 2.78 comes from the vibration at 196 cm⁻¹ (kinetic energy 50% O, 34% Tm and 16% P), 1.81 from that at 252 cm⁻¹ (55% O and 35% Tm) and 0.56 from that at 965 cm⁻¹ (59% O and 41% P). The polar vibrations' mean frequency, weighted by what each adds and taken over inverse squares, is 238 cm⁻¹.", "Optical vibrations at Γ, without the longitudinal shift, run from 104 to 1038 cm⁻¹, and number 33. The lowest one's kinetic energy is 100% O, and the highest one's 61% O and 39% P. With the field that a long polar wave brings, the highest frequency in any direction is 1161 cm⁻¹, and that vibration's kinetic energy is 53% O and 47% P."]}, "run_times": {"this_calculation": ["Our DFT code, revPBE+D3 DFPT Γ-point phonons, permittivity and Born charges with their ground state (12 atoms, 4×4×4 k-mesh): 61 s on 4 vCPUs (AMD EPYC)."]}}